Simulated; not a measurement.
{"formula": "C14H14B2N2NiO8S4", "space_group": "P-1", "property": "relaxed structure and formation energy", "method": {"name": "r²SCAN+rVV10", "program": "dft", "known_error": "On molecular and organic crystals with hydrogen in our tests, none with a Hubbard U, it put 14 formation energies 0.1 eV per atom below their measured enthalpies, and made volumes 5% too small, on average. Its competing phases and elements may have used any of our builds. Put on one zero, their energies agreed within 0.13 meV per atom in nine of ten, but about one magnetic run in fifty ended in another state."}, "notes": ["The hull is built from a list of measured and predicted phases of these elements, in the same method. Most of those were relaxed by a learned potential and then loosely by DFT, which in a few left the potential's cell as it was.", "In our tests the cohesive energies of 22 transition metals missed by 0.4 eV per atom on average, and a compound carries its elements' errors in proportion.", "The formation energy leaves out zero-point energy, which matters with so much hydrogen, and in our tests those of compounds rich in N–H bonds lay 0.06 to 0.19 eV per atom below their measured enthalpies.", "The cohesive energy is relative to free atoms, and not to free molecules.", "An organic compound can lie far above the hull and still keep, since its bonds change only over high barriers.", "The groups are judged by their atoms' distances, and leave out bonds to metals.", "A label such as H1 counts that element's sites, in the structure's order.", "Our list of phases has no other structure of this formula, so none was compared."], "caution": "Some of these results are doubtful; see the notes after them.", "values": {"formation_energy_eV_per_atom": -0.518, "energy_above_hull_meV_per_atom": 224, "cohesive_energy_eV_per_atom": 5.03, "band_gap_eV": 0.97, "gap_is_direct": false, "least_direct_gap_eV": 1.16, "density_g_per_cm3": 1.9, "volume_Å3_per_atom": 10.62, "magnetic_order": "none", "covalent_groups_of_non_metals_per_formula_unit": {"C5H7BNO2": 2, "C2O2S2": 2}, "dimensions_of_bonding": 0, "is_polar": false, "nearest_neighbours_Å": {"H–O": 0.97, "N–H": 1.04, "H–C": 1.08, "C–O": 1.23, "B–O": 1.35, "C–C": 1.38, "C–S": 1.71, "Ni–S": 2.16}, "neighbours": {"N": "1 H at 1.04 Å and 2 C at 1.34 Å (C–N–C 123°)", "H1": "1 O at 0.97 Å, facing 1 S at 2.38 Å (O–H···S 172°)", "H2, H4, H6 and H7": "1 C at 1.08 Å", "H3": "1 N at 1.04 Å, facing 1 O at 1.78 Å (N–H···O 151°)", "H5": "1 O at 0.98 Å, facing 1 O at 1.69 Å (O–H···O 165°)", "Ni": "4 S (2 at 2.16 and 2 at 2.17 Å) [NiS₄ square]", "B": "2 O at 1.35 and 1.37 Å (127° apart) and 1 C at 1.58 Å", "C1": "2 C at 1.39 and 1.40 Å (117° apart) and 1 B at 1.58 Å", "C2 and C3": "1 H at 1.08 Å, 1 N at 1.34 Å and 1 C at 1.38 to 1.39 Å (N–C–C 119 to 121°)", "C4 and C5": "1 H at 1.08 Å and 2 C at 1.38 to 1.40 Å (C–C–C 119 to 121°)", "C6 and C7": "1 O at 1.23 to 1.24 Å, 1 C at 1.52 Å (O–C–C 118 to 119°) and 1 S at 1.71 to 1.72 Å", "O1 and O2": "1 H at 0.97 to 0.98 Å and 1 B at 1.35 to 1.37 Å", "O3 and O4": "1 C at 1.23 to 1.24 Å", "S1 and S2": "1 C at 1.71 to 1.72 Å and 1 Ni at 2.16 to 2.17 Å (C–S–Ni 107°)"}, "shortest_distances_of_other_pairs_Å": {"Ni–Ni": 3.75}, "lowest_mixture_of_other_formulas": [{"formula": "C", "share_of_atoms": 0.311}, {"formula": "H2O", "space_group": "R-3", "share_of_atoms": 0.2, "formation_energy_eV_per_atom": -1.067, "structure_is_from": "the Materials Project"}, {"formula": "NH4B3O5", "space_group": "C2/c", "share_of_atoms": 0.193, "formation_energy_eV_per_atom": -1.793, "structure_is_from": "the Materials Project"}, {"formula": "(NH4)2SO4", "space_group": "Pna2_1", "share_of_atoms": 0.139, "formation_energy_eV_per_atom": -0.92, "structure_is_from": "the Materials Project"}, {"formula": "(NH4)2S5", "space_group": "P2_1/c", "share_of_atoms": 0.083, "formation_energy_eV_per_atom": -0.3, "structure_is_from": "the Materials Project"}, {"formula": "NiS2", "space_group": "Pa-3", "share_of_atoms": 0.067, "formation_energy_eV_per_atom": -0.46, "structure_is_from": "the Materials Project"}, {"formula": "S", "share_of_atoms": 0.007}], "energy_above_that_mixture_meV_per_atom": 224}, "measured": ["Measured at 298 K: a = 3.905 Å, b = 10.220 Å, c = 13.302 Å, α = 101.79°, β = 95.13° and γ = 98.09° (Kara et al., New Journal of Chemistry, 2006; COD 7052292). The relaxed volume is 6.4% smaller. In the measured cell, the relaxed fractional coordinates put every atom but H within 0.08 Å of its measured place, and every H within 0.30 Å. A measured place of H is often rough, above all where it was found with X-rays, which hardly see H and put it too near the atom that it is bonded to.", "Measured: volume 11.35 Å³/atom (298 K, diffraction)."], "structure": {"cell": {"a": 3.745, "b": 9.997, "c": 13.214, "alpha": 101.02, "beta": 96.79, "gamma": 96.03}, "sites": [["N", "2i", 0.0308, 0.4158, 0.7451], ["H", "2i", 0.1228, 0.8872, 0.674], ["H", "2i", 0.1567, 0.6473, 0.1283], ["H", "2i", 0.151, 0.5076, 0.7942], ["H", "2i", 0.2142, 0.4747, 0.6172], ["H", "2i", 0.2657, 0.3291, 0.3625], ["H", "2i", 0.37, 0.9307, 0.4241], ["H", "2i", 0.43, 0.879, 0.236], ["Ni", "1a", 0, 0, 0], ["B", "2i", 0.0146, 0.7567, 0.5394], ["C", "2i", 0.0754, 0.7324, 0.4216], ["C", "2i", 0.0675, 0.3922, 0.6438], ["C", "2i", 0.144, 0.6775, 0.2109], ["C", "2i", 0.2563, 0.831, 0.3769], ["C", "2i", 0.292, 0.8036, 0.2717], ["C", "2i", 0.358, 0.2546, 0.1716], ["C", "2i", 0.494, 0.2836, 0.073], ["O", "2i", 0.1764, 0.8774, 0.6029], ["O", "2i", 0.2024, 0.3436, 0.4337], ["O", "2i", 0.2906, 0.6122, 0.9211], ["O", "2i", 0.4485, 0.3422, 0.2529], ["S", "2i", 0.0915, 0.1013, 0.1628], ["S", "2i", 0.3436, 0.1647, 0.9603]], "relaxed_in": "r²SCAN+rVV10", "before_relaxation": {"source": "a measured one from the Crystallography Open Database", "space_group": "P-1", "cell": {"a": 3.905, "b": 10.22, "c": 13.302, "alpha": 101.79, "beta": 95.13, "gamma": 98.09}, "sites": [["N", "2i", 0.0489, 0.4154, 0.7473], ["H", "2i", 0.1083, 0.8811, 0.6566], ["H", "2i", 0.1428, 0.6562, 0.139], ["H", "2i", 0.1437, 0.4925, 0.7858], ["H", "2i", 0.2028, 0.459, 0.619], ["H", "2i", 0.2634, 0.3132, 0.3789], ["H", "2i", 0.3462, 0.9098, 0.4148], ["H", "2i", 0.398, 0.8636, 0.2408], ["Ni", "1a", 0, 0, 0], ["B", "2i", 0.0094, 0.7556, 0.537], ["C", "2i", 0.0619, 0.7306, 0.419], ["C", "2i", 0.0814, 0.3917, 0.646], ["C", "2i", 0.1245, 0.6759, 0.2096], ["C", "2i", 0.2439, 0.826, 0.3738], ["C", "2i", 0.2753, 0.7989, 0.2699], ["C", "2i", 0.3478, 0.2535, 0.1699], ["C", "2i", 0.4841, 0.2811, 0.071], ["O", "2i", 0.1674, 0.8751, 0.5984], ["O", "2i", 0.1979, 0.3433, 0.4346], ["O", "2i", 0.3053, 0.615, 0.9224], ["O", "2i", 0.4359, 0.3416, 0.2503], ["S", "2i", 0.0849, 0.1025, 0.1628], ["S", "2i", 0.337, 0.1644, 0.9587]]}}, "notes_on_the_results": {"notes": ["DFT reaches this structure both by itself and after a learned potential has taken the relaxation's first steps. No distortion of lower symmetry was looked for, except any that an order of spins or orbitals brings, so the crystal may be unstable against one.", "Its volume ends 6% smaller than in the measured structure from which it began. The calculation leaves out thermal and zero-point expansion.", "The strongest bonds, judged by their lengths, form separate C₅H₇BO₂N and NiC₄O₄S₄ groups, and the shortest contact between those is H–O at 1.69 Å. Between atoms other than H it is O–O at 2.66 Å.", "The formation energy is relative to N₂ molecules, H₂ molecules, ferromagnetic fcc Ni, α-rhombohedral B, graphite, O₂ molecules and orthorhombic S₈.", "No lower state came from starting with parallel spins.", "Other spin states of Ni were relaxed from the one that is given, of a net 0 μB per Ni, with any net moment held. They kept its symmetry, so another distortion could lower them. The state of 2 μB lies 321 meV per Ni higher.", "The band gap is indirect, from the zone-boundary point k = (0.5, −0.5, 0) to the zone-boundary point k = (0, 0.5, 0). The least direct gap lies at the zone-boundary point k = (0, 0.5, 0). Here k is in the reciprocal axes of the conventional cell.", "In our tests on crystals of molecules, so narrow a gap in r²SCAN+rVV10 was typically 40 to 50% narrower than HSE06's."]}, "run_times": {"relaxation_and_ground_state": ["The learned potential PET-OMat, first guess at the structure, which DFT may not use (45 atoms): 16 s on 4 vCPUs (Intel Xeon).", "r²SCAN+rVV10 single point, 7 runs (45 atoms): from 7 s (28 k-points, light settings) to 42 s (96 k-points, spin-polarised) on 16 vCPUs (AMD EPYC), summing to 2.2 min.", "r²SCAN+rVV10 relaxation, 6 runs (45 atoms): from 14 s (48 k-points, 2 steps) to 93 s (48 k-points, spin-polarised, 12 steps) on 16 vCPUs (AMD EPYC), summing to 3.7 min.", "r²SCAN+rVV10 single point with band energies, 2 runs (45 atoms, 56 k-points): 15 s (bands at 22 k-points) and 24 s (bands at 133 k-points) on 16 vCPUs (AMD EPYC).", "Together these used 1.8 vCPU-hours."]}}